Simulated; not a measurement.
{"formula": "CuGaO2", "space_group": "P6_3/mmc", "property": "vacancy", "of": {"defect": "Ga vacancy", "ends_as": "Cu on Ga's site, 4.5 Å from a vacancy of Cu", "charge": 0}, "method": {"name": "r²SCAN supercell, relaxed in a fixed cell", "program": "dft", "known_error": "In 25 pure metals the vacancy's energy was 0.3 eV from the measured one on average and up to 1.1 eV off, and five vacancies other than O's in compounds with a gap were 0.2 to 1.1 eV too low; no alloy or metallic compound was checked, and of magnetic compounds only two oxides, whose O vacancies were 0.3 and 0.9 eV too high."}, "notes": ["It is in a supercell of 96 atoms that repeats every 10.3 Å.", "In the compound the chemical potential of Ga is at most its element's, and wherever it is lower, the vacancy costs less by as much.", "Only the neutral defect was calculated, though in a crystal with a gap a charged one may cost less.", "The remaining notes are on the crystal's structure and ground state.", "r²SCAN puts Cu's and Ag's filled d levels too high, so such a compound's gap is typically 0.8 to 1.5 eV too narrow, and can close."], "caution": "Some of these results are doubtful; see the notes after them.", "structure": {"cell": {"a": 2.966, "c": 11.432}, "sites": [["Cu", "2c", "1/3", "2/3", 0.25], ["Ga", "2a", 0, 0, 0], ["O", "4f", "1/3", "2/3", 0.0882]], "relaxed_in": "r²SCAN", "starting_structure": "a calculated one from the Alexandria database"}, "values": {"formation_energy_with_its_atom_put_in_its_element_eV": 4.36, "the_same_with_no_atom_moved_eV": 7.8, "element_as": "α-Ga (space group Cmce)", "change_of_net_moment_muB": null}, "ground_state": {"method": "r²SCAN", "program": "dft", "energy_above_hull_meV_per_atom": 0, "magnetic_order": "none"}, "notes_on_the_results": {"notes": ["Relaxing moves the nearest atoms: 6 O by 0.04 Å outwards on average. One Cu atom moves into the empty site and leaves its own, so the defect is an antisite, 4.5 Å from a vacancy of Cu. The distances that shorten by 0.4 Å or more, to under 3.6 Å, are 1 Cu–O from 4.23 to 2.00 Å, 1 Cu–O from 5.46 to 2.02 Å, 2 Cu–O from 3.50 to 2.03 Å, 2 Cu–O from 5.96 to 2.03 Å, 2 Cu–Ga from 5.36 to 2.95 Å, 2 Cu–Ga from 6.80 to 2.96 Å and 9 more, which may include new bonds.", "Its spin is partly on one atom and partly spread over many, and no run began with those parts opposed, so its moment is unsure. The crystal's gap in r²SCAN is 1.31 eV, and the vacancy leaves 3.0 empty states about 0.2 eV above the valence band.", "Many real oxides, nitrides and halides trap a hole on one or two anions beside a cation's vacancy, and a functional without exact exchange tends to spread it. So such a vacancy's empty levels may lie much deeper in the gap, and nothing here shows that it is a shallow acceptor.", "A learned potential (PET-OMat) gave DFT its first guess, and found no other low minimum by pushing the atoms around this vacancy. Three further starting structures for DFT had a new bond between two of the vacancy's anions, or one anion moved into the empty site. Those gave no clearly lower form. The potential also relaxed nearby atoms of other elements into the empty site. Only its lowest result was a further starting structure for DFT, with one Cu moved in from 4.5 Å away, though the nearest Cu lies at 3.3 Å. That led to the lowest form. No run began with a new bond between the anions around the site that the Cu left, which might lower the form with the moved Cu. A form with the site still empty could persist behind a barrier, which wasn't calculated. Such a search can miss a still lower form. Also relaxed: the same site from its first guess, 1.42 eV higher (its largest move is O's 0.20 Å)."]}, "run_times": {"this_property": ["The learned potential PET-OMat, relaxations of a supercell with a vacancy (95 atoms, 1 defect position): 55 s on 16 vCPUs (AMD EPYC).", "r²SCAN relaxation in a fixed cell, 8 runs (95 atoms, 2×2×2 k-mesh): from 23 s (5 steps) to 2.6 min (13 steps) on 16 vCPUs (AMD EPYC), summing to 9.1 min.", "r²SCAN single point, 18 runs (95 atoms, spin-polarised): from 25 s to 1.7 min (both of those: 2×2×2 k-mesh) on 16 vCPUs, summing to 18 min.", "r²SCAN single point, 2 runs (8 atoms): 6 s (96 k-points) and 7 s (324 k-points) on 4 vCPUs (AMD EPYC).", "r²SCAN relaxation in a fixed cell, 2 runs (2×2×2 k-mesh, 5 steps): 6.8 min (95 atoms) and 7.2 min (96 atoms) on 4 vCPUs (Intel Xeon).", "r²SCAN relaxation in a fixed cell (95 atoms, 2×2×2 k-mesh, spin-polarised, 4 steps): 60 s on 16 vCPUs (Intel Xeon).", "r²SCAN single point, 5 runs (95 atoms, 2×2×2 k-mesh, spin-polarised): 91 s to 11 min each on 4 vCPUs (Intel Xeon), summing to 26 min.", "r²SCAN single point (95 atoms, 3×3×3 k-mesh, spin-polarised): 2.5 min on 16 vCPUs (Intel Xeon).", "Together these used 11 vCPU-hours.", "Its runs, timed or not, include those on the perfect crystal, but not any shared ones behind its element's energy.", "Besides those, the learned potential PET-OMat, relaxations with an atom of another element moved into the empty site: 17 min on 16 vCPUs (AMD EPYC), for 64 vacancies at once."]}}